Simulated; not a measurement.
{"formula": "Gd2UO6", "space_group": "Immm", "property": "relaxed structure and formation energy", "method": {"name": "r²SCAN", "program": "dft", "known_error": "On compounds of Pa to Cm in our tests, with or without rVV10, it missed over 50 measured formation enthalpies by 0.07 to 0.08 eV per atom and 147 volumes by 2.2% on average. Its competing phases and elements may have used any of our builds. Put on one zero, their energies agreed within 0.13 meV per atom in nine of ten, but about one magnetic run in fifty ended in another state."}, "notes": ["A learned potential took the relaxation's first steps, and DFT finished it. No distortion of lower symmetry was looked for, except any that an order of spins or orbitals brings, so the crystal may be unstable against one.", "The values with spin–orbit coupling rest on a further run, with no atom moved and the spins started along c. All the others leave it out. With Pa to Cm we haven't tested the coupling's effect on the formation energy against measurement, and it can differ much between functionals and between programs.", "The hull is built from a list of measured and predicted phases of these elements, in the same method. Most of those were relaxed by a learned potential and then loosely by DFT, which in a few left the potential's cell as it was.", "In our tests the cohesive energies of Th to Cm missed by up to 1 eV per atom.", "A label such as O1 counts that element's sites, in the structure's order.", "Our list of phases has no other structure of this formula, so none was compared.", "Uranium has no stable isotope, so this crystal is radioactive.", "The gap in r²SCAN is typically 20 to 30% too narrow, by our tests.", "r²SCAN can choose the wrong magnetic order, or give one to a crystal that really has none."], "values": {"formation_energy_eV_per_atom": -3.671, "energy_above_hull_meV_per_atom": 0, "cohesive_energy_eV_per_atom": 7.07, "band_gap_eV": 1.74, "gap_is_direct": false, "least_direct_gap_eV": 1.81, "density_g_per_cm3": 9.29, "volume_Å3_per_atom": 12.88, "magnetic_order": "antiferromagnetic", "kind_of_order_is_decided_in_this_method": true, "net_moment_μB_per_formula_unit": 0.0, "formation_energy_with_spin_orbit_eV_per_atom": -3.695, "band_gap_with_spin_orbit_eV": 1.65, "dimensions_of_bonding": 3, "is_polar": false, "nearest_neighbours_Å": {"U–O": 2.15, "Gd–O": 2.36}, "neighbours": {"Gd": "8 O (2 at 2.36 and 6 at 2.39 Å) [GdO₈ cube]", "U": "8 O (4 at 2.15 and 4 at 2.29 Å) [UO₈ cube]", "O1": "2 U at 2.29 Å and 2 Gd at 2.36 Å", "O2": "1 U at 2.15 Å and 3 Gd at 2.39 Å"}, "shortest_distances_of_other_pairs_Å": {"Gd–Gd": 3.7, "Gd–U": 3.73, "U–U": 3.85}, "lowest_mixture_of_other_formulas": [{"formula": "Gd3U2O10", "space_group": "P-1", "share_of_atoms": 0.741, "formation_energy_eV_per_atom": -3.705, "structure_is_by_analogy": true}, {"formula": "Gd6UO12", "space_group": "R-3", "share_of_atoms": 0.235, "formation_energy_eV_per_atom": -3.73, "structure_is_by_analogy": true}, {"formula": "O2", "space_group": "C2/m", "share_of_atoms": 0.025, "formation_energy_eV_per_atom": -0.028, "structure_is_from": "the Materials Project"}], "energy_above_that_mixture_meV_per_atom": -52}, "structure": {"cell": {"a": 3.853, "b": 5.389, "c": 11.17}, "sites": [["Gd", "4i", 0, 0, 0.3342], ["U", "2a", 0, 0, 0], ["O", "4h", 0, 0.2706, 0.5], ["O", "8l", 0, 0.2388, 0.1544]], "relaxed_in": "r²SCAN", "before_relaxation": {"source": "a calculated one, made by putting other elements into a structure from the Materials Project or the Crystallography Open Database and relaxing it with the learned potential PET-OMat", "space_group": "Immm", "cell": {"a": 3.889, "b": 5.412, "c": 11.204}, "sites": [["Gd", "4i", 0, 0, 0.3348], ["U", "2a", 0, 0, 0], ["O", "4h", 0, 0.2708, 0.5], ["O", "8l", 0, 0.2393, 0.1542]]}}, "notes_on_the_results": {"notes": ["Through its 8 O, Gd shares edges with 7 Gd and 5 U. Through its 8 O, U shares edges with 10 Gd and 2 U.", "The formation energy is relative to ferromagnetic hcp Gd, α-U and O₂ molecules.", "The relaxed crystal is itself among the listed phases, one built by analogy.", "The band gap is indirect, from a point near k = (0.38, 0, 0) to the zone-boundary point k = (0.5, 0, 0.5). The least direct gap lies at a point near k = (0.43, 0, 0.08). Here k is in the reciprocal axes of the conventional cell."]}, "run_times": {"relaxation_and_ground_state": ["r²SCAN single point, 16 runs (spin-polarised): from 7 s (9 atoms, 48 k-points, light settings) to 32 s (9 atoms, 320 k-points) on 4 vCPUs, summing to 3.9 min.", "r²SCAN relaxation (9 atoms, 72 k-points, spin-polarised, 7 steps): 73 s on 4 vCPUs (AMD EPYC).", "r²SCAN single point with band energies (9 atoms, 320 k-points, bands at 110 k-points, spin-polarised): 16 s on 16 vCPUs (AMD EPYC).", "r²SCAN single point with band energies, 3 runs (9 atoms, spin-polarised): from 9 s (48 k-points, bands at 13 k-points) to 33 s (320 k-points, bands at 26 k-points) on 4 vCPUs, summing to 65 s.", "r²SCAN+SOC single point with band energies (9 atoms, 48 k-points, bands at 13 k-points): 26 s on 4 vCPUs (AMD EPYC).", "Together these used 31 vCPU-minutes."]}}